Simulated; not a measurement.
{"subject": "Diffusion of Zn along the coincidence interface of Cu(111) with N-terminated wurtzite AlN(000-1)", "series": ["Solutes and the host's own atoms diffusing along the coincidence interface of Cu(111) with N-terminated wurtzite AlN(000-1), in which the moving element changes", "Diffusion of Zn along interfaces of Cu (fcc), in which the liner or cap changes"], "method": "Plane-wave PAW r²SCAN in our DFT code, at a cutoff of 510 eV, with no spin–orbit coupling, zero-point energy, tunnelling or entropy. The periodic cell has 160 sites and one defect, 9.1 Å from its images. Its size is fixed, as are the atoms at its second interface, 14.5 Å away through the Cu and 10.2 Å on the other side. The perfect crystal's cell has 108 sites, and meshes that are about as dense. A learned potential proposed the defect's forms and the hops between them, some of several atoms at once, from 4.5 Å into the Cu, where heights are negative, to 1.0 Å beyond the interface. The guest wasn't tried on the sites of the AlN or inside that, where it may lie lower. An optimiser of ours then relaxed on r²SCAN's forces the forms that might be lowest, and the forms and saddles of the lowest routes, aiming at 0.03 eV/Å, on 6 k-points and with a Gaussian smearing of 0.25 eV. Those runs had no spin. It passed by those of the host's hops that the potential, corrected by the case's DFT results, put about 0.3 eV or more under their route's top. Hops in which atoms pass from site to site in a ring round the cell were left out. Each relaxed hop was traced from end to end, in steps that move no atom by more than about 1 Å, so a short one may have no points but its ends and its top. No frequencies were calculated. Each energy is a single point on 34 k-points, with a search for lower electronic states, extrapolated from a smearing of 0.15 eV. There the program solves a few k-points and interpolates to the rest, and the search's trials take a coarser mesh. The other methods are such single points on r²SCAN's deciding structures, on 34 k-points, scaled to their own volume of Cu: PBEsol (480 eV, lengths × 0.9964) and RPBE (480 eV, lengths × 1.0269). Lengths, charges and moments are r²SCAN's. A route is a chain of hops that carries Zn on without end, at least partly along the named direction, and its migration barrier is its highest point over that defect's lowest form. A guest and its vacancy or extra atom travel together, within about half the cell's width, so routes on which they part are left out. Each activation energy counts from the lowest state in its own cell, so where the interface binds the mover it can have a higher one than the crystal and still carry more. An activation energy adds the cost of forming that defect from the lowest state of Zn in the same cell, with the host's atoms taken from or given to the perfect crystal.", "known_errors": "In random cases without a gap, a second search, twice as hard and on another potential, changed the easiest direction's value by 0.03 eV on average (2% of the mean value), and by over 0.1 eV in 4 of 32, and the other direction's by 0.02 eV on average (1% of the mean value), and by over 0.1 eV in 3 of 32. In tests, mostly of metals' grain boundaries, a new search in a cell of about twice the area changed the easiest direction's value by 0.15 eV on average (8% of the mean value), and by over 0.1 eV in 7 of 12, and the other direction's by 0.13 eV on average (6% of the mean value), and by over 0.1 eV in 3 of 11. One ordered boundary or interface at 0 K isn't a real one, which is more disordered and has many routes.", "lab_check": "This sort missed its lab check, of activation energies along wires' interfaces. Differences between liners or caps were off by 0.39 eV, or 128% of their measured size. Real liners and caps are often amorphous, and ours are crystals.", "clean_interface": {"method": "r²SCAN", "surface_cells_of_wire_and_partner": [13, 9], "angle_between_their_shortest_lattice_vectors_deg": 13.9, "wire_strain_percent": 0, "partner_principal_strains_percent": [-2.2, -2.2], "wire_thickness_A": 14.5, "partner_thickness_A": 10.3, "wire_atoms_in_a_full_layer": 13, "wire_atoms_added_at_the_interface": -3, "wires_outer_layers": [{"atoms": 10, "spacing_from_the_partners_first_layer_A": 1.85}], "pairs_across_the_interface": {"Cu-Al": {"shortest_A": 2.76, "within_3.04_A": {"pairs_per_nm2": 25.0, "mean_A": 2.9}}, "Cu-N": {"shortest_A": 1.92, "within_2.44_A": {"pairs_per_nm2": 16.7, "mean_A": 2.06}}}, "work_of_parting_one_layer_within_the_wire_J_m2": 3.4, "found_by": "learned potentials' searches over translations and the number of the wire's atoms, with the lowest forms relaxed in r²SCAN. The orientation and termination were chosen, and the interface was kept sharp."}, "doubts": ["Some of these results are doubtful; see the notes after them."], "in_the_perfect_crystal": [{"defect": "Zn on a site", "searched": {"PET-MAD": {"starts": 5, "forms": 1}, "r²SCAN": {"forms": 1}}, "forms": [{"form": "A", "Zn": {"neighbours_A": {"Cu": [2.54, 2.54, 2.54, 2.54, 2.54, 2.54, 2.54, 2.54, 2.54, 2.55, 2.55, 2.55]}, "next_atom_beyond_those_A": 3.58, "Voronoi_volume_A3": 11.6, "from_the_nearest_Cu_site_A": 0.0, "Bader_charge_e": 0.24}, "over_the_lowest_form_eV": {"r²SCAN": 0.0}}], "lowest_form_over_the_lowest_state_of_Zn_here_eV": {"r²SCAN": 0.0, "PBEsol": 0.0, "RPBE": 0.0}}, {"defect": "Zn in place of Cu, with one Cu vacancy", "searched": {"PET-MAD": {"starts": 20, "forms": 8, "paths": 21}, "r²SCAN": {"forms": 8, "paths": 2, "further_tops_looked_at": 9}}, "forms": [{"form": "A", "Zn": {"neighbours_A": {"Cu": [2.5, 2.51, 2.51, 2.51, 2.53, 2.53, 2.56, 2.56, 2.57, 2.57, 2.6]}, "next_atom_beyond_those_A": 3.5, "Voronoi_volume_A3": 12.6, "from_the_nearest_Cu_site_A": 0.07, "Bader_charge_e": 0.24}, "emptiest_Cu_site_before_it_was_emptied": {"neighbours_A": {"Cu": [2.53, 2.53, 2.53, 2.53, 2.53, 2.53, 2.53, 2.53, 2.53, 2.53, 2.53, 2.53]}, "next_atom_beyond_those_A": 3.58, "Voronoi_volume_A3": 11.4}, "nearest_atom_to_that_site_now_A": 2.46, "Zn_to_that_A": 2.46, "over_the_lowest_form_eV": {"r²SCAN": 0.0}}, {"form": "B", "Zn": {"neighbours_A": {"Cu": [2.54, 2.54, 2.54, 2.54, 2.54, 2.54, 2.55, 2.55, 2.55, 2.55, 2.55, 2.55]}, "next_atom_beyond_those_A": 3.58, "Voronoi_volume_A3": 11.7, "from_the_nearest_Cu_site_A": 0.0, "Bader_charge_e": 0.24}, "emptiest_Cu_site_before_it_was_emptied": {"neighbours_A": {"Cu": [2.53, 2.53, 2.53, 2.53, 2.53, 2.53, 2.53, 2.53, 2.53, 2.53, 2.53, 2.53]}, "next_atom_beyond_those_A": 3.58, "Voronoi_volume_A3": 11.4}, "nearest_atom_to_that_site_now_A": 2.49, "Zn_to_that_A": 7.58, "over_the_lowest_form_eV": {"r²SCAN": 0.06}}, {"form": "C", "Zn": {"neighbours_A": {"Cu": [2.53, 2.54, 2.54, 2.54, 2.54, 2.54, 2.55, 2.55, 2.55, 2.55, 2.55, 2.55]}, "next_atom_beyond_those_A": 3.57, "Voronoi_volume_A3": 11.7, "from_the_nearest_Cu_site_A": 0.01, "Bader_charge_e": 0.24}, "emptiest_Cu_site_before_it_was_emptied": {"neighbours_A": {"Cu": [2.53, 2.53, 2.53, 2.53, 2.53, 2.53, 2.53, 2.53, 2.53, 2.53, 2.53, 2.53]}, "next_atom_beyond_those_A": 3.58, "Voronoi_volume_A3": 11.4}, "nearest_atom_to_that_site_now_A": 2.49, "Zn_to_that_A": 4.37, "over_the_lowest_form_eV": {"r²SCAN": 0.07}}], "lowest_form_over_the_lowest_state_of_Zn_here_eV": {"r²SCAN": 1.09, "PBEsol": 1.19, "RPBE": 0.95}, "main_hops": [{"hop": 1, "between_forms": ["A", "A"], "atoms_that_move_A": [["Zn", 2.39]], "Zn_at_the_top": {"neighbours_A": {"Cu": [2.34, 2.35, 2.35, 2.35, 2.73, 2.73, 2.74, 2.74]}, "next_atom_beyond_those_A": 3.32, "Voronoi_volume_A3": 14.5, "Bader_charge_e": 0.32}, "top_over_its_two_ends_eV": {"r²SCAN": [0.59, 0.59]}, "top_over_the_lowest_form_eV": {"r²SCAN": 0.59}}, {"hop": 2, "between_forms": ["A", "C"], "atoms_that_move_A": [["Cu", 2.46]], "Cu_at_the_top": {"neighbours_A": {"Cu": [2.33, 2.34, 2.34, 2.34, 2.72, 2.72, 2.72, 2.72]}, "next_atom_beyond_those_A": 3.27, "Voronoi_volume_A3": 14.4, "Bader_charge_e": 0.08}, "top_over_its_two_ends_eV": {"r²SCAN": [0.81, 0.74]}, "top_over_the_lowest_form_eV": {"r²SCAN": 0.81}}], "lowest_route_in_any_direction": {"hops_in_a_repeat": 7, "repeat_A": 2.53, "highest_hop": 2, "migration_barrier_eV": {"r²SCAN": 0.81, "PBEsol": 0.83, "RPBE": 0.7}}}, {"defect": "Zn as an interstitial, or on a site beside an interstitial Cu atom", "not_calculated": "The learned potential put this defect's forms, and any routes that it found, over 1 eV above another's."}], "at_the_interface": [{"defect": "Zn on a site", "searched": {"PET-MAD": {"starts": 25, "forms": 9}, "r²SCAN": {"forms": 4}}, "forms": [{"form": "A", "Zn": {"height_A": -0.95, "neighbours_A": {"N": [1.91]}, "next_atom_beyond_those_A": 2.4, "Voronoi_volume_A3": 14.6, "from_the_nearest_Cu_site_A": 0.01, "Bader_charge_e": 0.59}, "over_the_lowest_form_eV": {"r²SCAN": 0.0}}, {"form": "B", "Zn": {"height_A": -0.72, "neighbours_A": {"N": [2.33, 2.34, 2.34], "Cu": [2.47, 2.47, 2.47, 2.62, 2.62, 2.62], "Al": [2.84, 2.84, 2.85]}, "next_atom_beyond_those_A": 3.69, "Voronoi_volume_A3": 13.0, "from_the_nearest_Cu_site_A": 0.08, "Bader_charge_e": 0.68}, "over_the_lowest_form_eV": {"r²SCAN": 0.09}}], "lowest_form_over_the_lowest_state_of_Zn_here_eV": {"r²SCAN": 0.0, "PBEsol": 0.09, "RPBE": 0.0}}, {"defect": "Zn in place of Cu, with one Cu vacancy", "searched": {"PET-MAD": {"starts": 192, "forms": 149, "paths": 306}, "r²SCAN": {"forms": 13, "paths": 11, "further_tops_looked_at": 10}}, "forms": [{"form": "A", "Zn": {"height_A": -0.91, "neighbours_A": {"N": [1.92]}, "next_atom_beyond_those_A": 2.4, "Voronoi_volume_A3": 15.6, "from_the_nearest_Cu_site_A": 0.23, "Bader_charge_e": 0.62}, "emptiest_Cu_site_before_it_was_emptied": {"height_A": -0.8, "neighbours_A": {"N": [2.41, 2.41, 2.41], "Cu": [2.44, 2.44, 2.44, 2.55, 2.55, 2.55], "Al": [2.88, 2.88, 2.88]}, "next_atom_beyond_those_A": 3.63, "Voronoi_volume_A3": 13.0}, "nearest_atom_to_that_site_now_A": 2.22, "Zn_to_that_A": 2.22, "over_the_lowest_form_eV": {"r²SCAN": 0.0}}, {"form": "B", "Zn": {"height_A": -0.94, "neighbours_A": {"N": [1.9]}, "next_atom_beyond_those_A": 2.4, "Voronoi_volume_A3": 14.7, "from_the_nearest_Cu_site_A": 0.02, "Bader_charge_e": 0.6}, "emptiest_Cu_site_before_it_was_emptied": {"height_A": -0.8, "neighbours_A": {"N": [2.41, 2.41, 2.41], "Cu": [2.44, 2.44, 2.44, 2.55, 2.55, 2.55], "Al": [2.88, 2.88, 2.88]}, "next_atom_beyond_those_A": 3.63, "Voronoi_volume_A3": 13.0}, "nearest_atom_to_that_site_now_A": 2.28, "Zn_to_that_A": 3.73, "over_the_lowest_form_eV": {"r²SCAN": 0.04}}, {"form": "C", "Zn": {"height_A": -0.91, "neighbours_A": {"N": [1.91]}, "next_atom_beyond_those_A": 2.45, "Voronoi_volume_A3": 13.8, "from_the_nearest_Cu_site_A": 0.09, "Bader_charge_e": 0.6}, "emptiest_Cu_site_before_it_was_emptied": {"height_A": -0.8, "neighbours_A": {"N": [2.41, 2.41, 2.41], "Cu": [2.44, 2.44, 2.44, 2.55, 2.55, 2.55], "Al": [2.88, 2.88, 2.88]}, "next_atom_beyond_those_A": 3.63, "Voronoi_volume_A3": 13.0}, "nearest_atom_to_that_site_now_A": 2.2, "Zn_to_that_A": 4.5, "over_the_lowest_form_eV": {"r²SCAN": 0.1}}, {"form": "D", "Zn": {"height_A": -0.87, "neighbours_A": {"N": [1.94]}, "next_atom_beyond_those_A": 2.36, "Voronoi_volume_A3": 15.9, "from_the_nearest_Cu_site_A": 0.95, "Bader_charge_e": 0.66}, "emptiest_Cu_site_before_it_was_emptied": {"height_A": -0.92, "neighbours_A": {"N": [1.98]}, "next_atom_beyond_those_A": 2.42, "Voronoi_volume_A3": 12.8}, "nearest_atom_to_that_site_now_A": 1.5, "Zn_to_that_A": 1.5, "over_the_lowest_form_eV": {"r²SCAN": 0.18}}, {"form": "E", "Zn": {"height_A": -0.93, "neighbours_A": {"N": [1.91]}, "next_atom_beyond_those_A": 2.38, "Voronoi_volume_A3": 14.8, "from_the_nearest_Cu_site_A": 0.05, "Bader_charge_e": 0.61}, "emptiest_Cu_site_before_it_was_emptied": {"height_A": -0.92, "neighbours_A": {"N": [1.98]}, "next_atom_beyond_those_A": 2.42, "Voronoi_volume_A3": 12.8}, "nearest_atom_to_that_site_now_A": 1.59, "Zn_to_that_A": 3.76, "host_atoms_well_off_their_sites": 1, "over_the_lowest_form_eV": {"r²SCAN": 0.3}}, {"form": "F", "Zn": {"height_A": -0.68, "neighbours_A": {"N": [2.26, 2.3, 2.38], "Cu": [2.48, 2.49, 2.5, 2.58, 2.64, 2.65], "Al": [2.78, 2.83, 2.85]}, "next_atom_beyond_those_A": 3.66, "Voronoi_volume_A3": 13.0, "from_the_nearest_Cu_site_A": 0.14, "Bader_charge_e": 0.7}, "emptiest_Cu_site_before_it_was_emptied": {"height_A": -0.96, "neighbours_A": {"N": [1.92]}, "next_atom_beyond_those_A": 2.39, "Voronoi_volume_A3": 14.1}, "nearest_atom_to_that_site_now_A": 1.92, "Zn_to_that_A": 3.68, "over_the_lowest_form_eV": {"r²SCAN": 1.07}}, {"form": "G", "Zn": {"height_A": -0.9, "neighbours_A": {"N": [1.97]}, "next_atom_beyond_those_A": 2.44, "Voronoi_volume_A3": 13.3, "from_the_nearest_Cu_site_A": 0.04, "Bader_charge_e": 0.58}, "emptiest_Cu_site_before_it_was_emptied": {"height_A": -0.96, "neighbours_A": {"N": [1.92]}, "next_atom_beyond_those_A": 2.39, "Voronoi_volume_A3": 14.1}, "nearest_atom_to_that_site_now_A": 1.92, "Zn_to_that_A": 3.81, "over_the_lowest_form_eV": {"r²SCAN": 1.18}}], "lowest_form_over_the_lowest_state_of_Zn_here_eV": {"r²SCAN": 0.27, "PBEsol": 0.45, "RPBE": 0.0}, "main_hops": [{"hop": 1, "between_forms": ["one that isn't listed", "one that isn't listed"], "atoms_that_move_A": [["Cu", 2.42]], "Cu_at_the_top": {"height_A": -2.79, "neighbours_A": {"Cu": [2.32, 2.37, 2.44, 2.46, 2.66, 2.73, 2.78], "Zn": [2.54]}, "next_atom_beyond_those_A": 3.19, "Voronoi_volume_A3": 14.6, "Bader_charge_e": 0.05}, "top_over_the_lowest_form_eV": {"r²SCAN": 1.33}}, {"hop": 2, "between_forms": ["E", "G"], "atoms_that_move_A": [["Zn", 3.79], ["Cu", 0.94]], "Zn_at_the_top": {"height_A": -0.89, "neighbours_A": {"N": [1.94]}, "next_atom_beyond_those_A": 2.33, "Voronoi_volume_A3": 14.5, "Bader_charge_e": 0.6}, "top_over_its_two_ends_eV": {"r²SCAN": [1.06, 0.19]}, "top_over_the_lowest_form_eV": {"r²SCAN": 1.37}}, {"hop": 3, "between_forms": ["D", "F"], "atoms_that_move_A": [["Cu", 3.81], ["Zn", 0.94]], "Zn_at_the_top": {"height_A": -0.7, "neighbours_A": {"N": [2.3, 2.31, 2.38], "Cu": [2.41, 2.41, 2.48, 2.62, 2.67, 2.71], "Al": [2.79, 2.86, 2.88]}, "next_atom_beyond_those_A": 3.6, "Voronoi_volume_A3": 13.2, "Bader_charge_e": 0.69}, "top_over_its_two_ends_eV": {"r²SCAN": [1.24, 0.34]}, "top_over_the_lowest_form_eV": {"r²SCAN": 1.41}}], "lowest_route_along_[-101]": {"hops_in_a_repeat": 18, "repeat_A": {"[-101]": 2.53, "[1-21]": 8.76}, "highest_hop": 3, "migration_barrier_eV": {"r²SCAN": 1.41, "PBEsol": 1.38, "RPBE": 1.47}}, "lowest_route_along_[1-21]": {"hops_in_a_repeat": 18, "repeat_A": {"[-101]": 2.53, "[1-21]": 8.76}, "highest_hop": 3, "migration_barrier_eV": {"r²SCAN": 1.41, "PBEsol": 1.38, "RPBE": 1.47}}}, {"defect": "Zn as an interstitial, or on a site beside an interstitial Cu atom", "searched": {"PET-MAD": {"starts": 212, "forms": 94, "paths": 755}, "r²SCAN": {"forms": 26, "paths": 21, "further_tops_looked_at": 46}}, "forms": [{"form": "A", "Zn": {"height_A": -1.0, "neighbours_A": {"N": [1.91]}, "next_atom_beyond_those_A": 2.42, "Voronoi_volume_A3": 15.7, "from_the_nearest_Cu_site_A": 0.13, "Bader_charge_e": 0.59}, "Cu_atom_farthest_off_a_site": {"height_A": -0.9, "neighbours_A": {"N": [2.34, 2.35], "Cu": [2.36, 2.43, 2.49, 2.5, 2.52, 2.52, 2.54, 2.67], "Al": [2.67]}, "next_atom_beyond_those_A": 3.02, "Voronoi_volume_A3": 11.8, "from_the_nearest_Cu_site_A": 1.62}, "Zn_to_that_A": 3.91, "host_atoms_well_off_their_sites": 3, "over_the_lowest_form_eV": {"r²SCAN": 0.0}}, {"form": "B", "Zn": {"height_A": -0.96, "neighbours_A": {"N": [1.96]}, "next_atom_beyond_those_A": 2.43, "Voronoi_volume_A3": 13.0, "from_the_nearest_Cu_site_A": 0.2, "Bader_charge_e": 0.54}, "Cu_atom_farthest_off_a_site": {"height_A": -0.9, "neighbours_A": {"N": [2.28, 2.43], "Cu": [2.35, 2.43, 2.5, 2.52, 2.52, 2.52, 2.55, 2.62], "Al": [2.67]}, "next_atom_beyond_those_A": 3.04, "Voronoi_volume_A3": 11.7, "from_the_nearest_Cu_site_A": 1.52}, "Zn_to_that_A": 4.37, "host_atoms_well_off_their_sites": 3, "over_the_lowest_form_eV": {"r²SCAN": 0.25}}, {"form": "C", "Zn": {"height_A": -0.84, "neighbours_A": {"N": [2.4, 2.41, 2.42], "Cu": [2.57, 2.57, 2.57, 2.61, 2.61, 2.61], "Al": [2.91, 2.92, 2.93]}, "next_atom_beyond_those_A": 3.59, "Voronoi_volume_A3": 14.4, "from_the_nearest_Cu_site_A": 0.04, "Bader_charge_e": 0.69}, "Cu_atom_farthest_off_a_site": {"height_A": -0.86, "neighbours_A": {"Cu": [2.4, 2.4, 2.4, 2.53, 2.54, 2.54, 2.78, 2.79, 2.79], "N": [2.5, 2.5, 2.51], "Al": [2.95, 2.96, 2.96]}, "next_atom_beyond_those_A": 3.62, "Voronoi_volume_A3": 11.7, "from_the_nearest_Cu_site_A": 1.57}, "Zn_to_that_A": 5.26, "host_atoms_well_off_their_sites": 7, "over_the_lowest_form_eV": {"r²SCAN": 0.27}}, {"form": "D", "Zn": {"height_A": -0.81, "neighbours_A": {"N": [2.33, 2.34, 2.67], "Cu": [2.41, 2.48, 2.51, 2.55, 2.57, 2.58, 2.59, 2.81], "Al": [2.79, 3.01, 3.04]}, "next_atom_beyond_those_A": 3.61, "Voronoi_volume_A3": 12.1, "from_the_nearest_Cu_site_A": 0.23, "Bader_charge_e": 0.6}, "Cu_atom_farthest_off_a_site": {"height_A": -0.89, "neighbours_A": {"N": [2.32, 2.37], "Cu": [2.35, 2.44, 2.49, 2.51, 2.51, 2.55, 2.67], "Zn": [2.57], "Al": [2.68]}, "next_atom_beyond_those_A": 3.01, "Voronoi_volume_A3": 11.8, "from_the_nearest_Cu_site_A": 1.59}, "Zn_to_that_A": 2.57, "host_atoms_well_off_their_sites": 3, "over_the_lowest_form_eV": {"r²SCAN": 0.35}}, {"form": "E", "Zn": {"height_A": -0.78, "neighbours_A": {"N": [2.3, 2.46, 2.52], "Cu": [2.42, 2.42, 2.46, 2.59, 2.6, 2.6, 2.66, 2.79], "Al": [2.87, 2.89, 2.99]}, "next_atom_beyond_those_A": 3.65, "Voronoi_volume_A3": 12.0, "from_the_nearest_Cu_site_A": 1.45, "Bader_charge_e": 0.61}, "host_atoms_well_off_their_sites": 7, "over_the_lowest_form_eV": {"r²SCAN": 0.58}}], "lowest_form_over_the_lowest_state_of_Zn_here_eV": {"r²SCAN": 0.05, "PBEsol": 0.0, "RPBE": 0.19}, "main_hops": [{"hop": 1, "between_forms": ["one that isn't listed", "D"], "atoms_that_move_A": [["Cu", 2.58], ["Zn", 2.06], ["Cu", 1.33]], "Zn_at_the_top": {"height_A": -0.94, "neighbours_A": {"N": [1.97], "Cu": [2.34, 2.55, 2.63]}, "next_atom_beyond_those_A": 2.7, "Voronoi_volume_A3": 14.3, "Bader_charge_e": 0.59}, "top_over_the_lowest_form_eV": {"r²SCAN": 0.79}}, {"hop": 2, "between_forms": ["one that isn't listed", "B"], "atoms_that_move_A": [["Cu", 2.76], ["Cu", 2.08], ["Cu", 1.6], ["Cu", 0.99]], "Cu_at_the_top": {"height_A": -1.06, "neighbours_A": {"Cu": [2.34, 2.36, 2.4, 2.42, 2.42, 2.55, 2.61], "N": [2.45, 2.74, 2.77], "Al": [2.6]}, "next_atom_beyond_those_A": 3.23, "Voronoi_volume_A3": 12.4, "Bader_charge_e": 0.17}, "top_over_the_lowest_form_eV": {"r²SCAN": 0.82}}, {"hop": 3, "between_forms": ["E", "B"], "atoms_that_move_A": [["Zn", 1.79], ["Cu", 1.47], ["Cu", 1.32], ["Cu", 1.06], ["Cu", 0.92], ["Cu", 0.86], ["Cu", 0.84], ["Cu", 0.82]], "Zn_at_the_top": {"height_A": -0.93, "neighbours_A": {"N": [2.0], "Cu": [2.33, 2.38, 2.4, 2.46]}, "next_atom_beyond_those_A": 2.72, "Voronoi_volume_A3": 12.9, "Bader_charge_e": 0.55}, "top_over_its_two_ends_eV": {"r²SCAN": [0.27, 0.6]}, "top_over_the_lowest_form_eV": {"r²SCAN": 0.84}}, {"hop": 4, "between_forms": ["C", "D"], "atoms_that_move_A": [["Cu", 1.85], ["Cu", 1.64], ["Cu", 1.57], ["Cu", 1.29], ["Cu", 1.21], ["Cu", 1.15], ["Cu", 1.08], ["Cu", 0.99], ["Cu", 0.8]], "Cu_at_the_top": {"height_A": -0.92, "neighbours_A": {"N": [2.24, 2.53], "Cu": [2.32, 2.35, 2.37, 2.46, 2.47, 2.51], "Al": [2.54]}, "next_atom_beyond_those_A": 2.95, "Voronoi_volume_A3": 11.8, "Bader_charge_e": 0.21}, "top_over_its_two_ends_eV": {"r²SCAN": [0.59, 0.51]}, "top_over_the_lowest_form_eV": {"r²SCAN": 0.86}}], "lowest_route_along_[-101]": {"highest_hop": 4, "migration_barrier_eV": {"r²SCAN": 0.86, "PBEsol": 0.89, "RPBE": 0.72}}, "lowest_route_along_[1-21]": {"highest_hop": 4, "migration_barrier_eV": {"r²SCAN": 0.86, "PBEsol": 0.89, "RPBE": 0.72}}}], "result": {"in the perfect crystal": {"carried_in_r²SCAN_by": "Zn in place of Cu, with one Cu vacancy", "activation_energy_eV": {"r²SCAN": 1.91, "PBEsol": 2.01, "RPBE": 1.64}}, "along [-101]": {"carried_in_r²SCAN_by": "Zn as an interstitial, or on a site beside an interstitial Cu atom", "activation_energy_eV": {"r²SCAN": 0.91, "PBEsol": 0.89, "RPBE": 0.91}}, "along [1-21]": {"carried_in_r²SCAN_by": "Zn as an interstitial, or on a site beside an interstitial Cu atom", "activation_energy_eV": {"r²SCAN": 0.91, "PBEsol": 0.89, "RPBE": 0.91}}, "segregation_energy_eV_negative_if_bound": {"r²SCAN": -0.54, "PBEsol": -0.61, "RPBE": -0.52}, "easiest_top_over_the_lowest_state_in_the_perfect_crystal_eV": {"r²SCAN": 0.37, "PBEsol": 0.29, "RPBE": 0.39}, "easiest_direction_less_the_perfect_crystal_eV": {"r²SCAN": -1.0, "PBEsol": -1.12, "RPBE": -0.73}, "agreement": "The methods agree on the sign. In r²SCAN, PBEsol and RPBE the activation energy is lower along the interface. They span 0.39 eV, or 35% of the largest.", "with_the_segregation_energy_counted": {"about": "That difference plus the segregation energy is the change in the activation energy of the flux of Zn, while it's dilute and in equilibrium with the perfect crystal. A strongly bound one soon fills its sites, and then gains less.", "easiest_direction_less_the_perfect_crystal_eV": {"r²SCAN": -1.54, "PBEsol": -1.73, "RPBE": -1.25}, "agreement": "The methods agree on the sign. In r²SCAN, PBEsol and RPBE that flux has a lower activation energy along the interface. They span 0.48 eV, or 28% of the largest."}, "second_code": "On the same structures and the relaxations' k-points, r²SCAN gives the easiest route a migration barrier of 0.88 eV in our DFT code and 0.87 eV in VASP, 1% apart.", "log10_rates": {"about": "The common logarithm of (kT/h) exp(−E/kT), per second, with that activation energy as E. The prefactor is assumed, and entropies and correlation are left out, so it may be off by a few powers of ten.", "at_100_C": {"easiest direction": {"r²SCAN": 0.6, "PBEsol": 0.9, "RPBE": 0.6, "spread": 0.3}, "perfect crystal": {"r²SCAN": -12.9, "PBEsol": -14.3, "RPBE": -9.3, "spread": 5.0}}, "at_400_C": {"easiest direction": {"r²SCAN": 6.3, "PBEsol": 6.5, "RPBE": 6.3, "spread": 0.2}, "perfect crystal": {"r²SCAN": -1.2, "PBEsol": -1.9, "RPBE": 0.9, "spread": 2.8}}}}, "structures": {"of": "Zn as an interstitial, or on a site beside an interstitial Cu atom, at the interface, relaxed in r²SCAN", "cell_A": [[8.849, 2.1896, 0.0], [-6.3207, 6.5687, 0.0], [0.0, 0.0, 24.7168]], "interface_at_z_A": 12.36, "symbols": "N N N N N N N N N Al Al Al Al Al Al Al Al Al Cu Cu Cu Cu Cu Cu Cu Cu Cu Cu Cu Cu Cu N N N N N N N N N Al Al Al Al Al Al Al Al Al N N N N N N N N N Al Al Al Al Al Al Al Al Al N N N N N N N N N Al Al Al Al Al Al Al Al Al Cu Cu Cu Cu Cu Cu Cu Cu Cu Cu Cu Cu Cu Cu Cu Cu Cu Cu Cu Cu Cu Cu Cu Cu Cu Cu Cu Cu Cu Cu Cu Cu Cu Cu Cu Cu Cu Cu Cu Cu Cu Cu Cu Cu Cu Cu Cu Cu Cu Cu Cu Cu Cu Cu Cu Cu Cu Cu Cu Cu Cu Cu Cu Cu Cu Cu Cu Cu Cu Cu Cu Cu Cu Cu Cu Zn", "lowest_form_A": [[-2.94, 5.58, 20.79], [-0.85, 3.39, 20.79], [-0.0, 6.32, 20.79], [1.27, 1.2, 20.8], [2.1, 4.13, 20.8], [2.95, 7.04, 20.79], [4.22, 1.95, 20.8], [5.05, 4.87, 20.79], [7.16, 2.67, 20.79], [-3.35, 7.28, 21.42], [-1.26, 5.09, 21.43], [-0.41, 8.02, 21.44], [0.83, 2.9, 21.42], [1.68, 5.84, 21.44], [2.53, 8.74, 21.44], [3.79, 3.66, 21.42], [-4.21, 4.38, 21.43], [6.73, 4.37, 21.43], [5.06, 5.32, 23.73], [-5.07, 5.36, 23.77], [-0.0, 0.98, 23.82], [-1.25, 3.17, 23.73], [-2.55, 5.35, 23.73], [2.51, 0.97, 23.88], [1.28, 3.16, 23.88], [0.02, 5.35, 23.77], [-1.28, 7.52, 23.82], [3.79, 3.14, 23.88], [2.55, 5.34, 23.82], [1.26, 7.53, 23.75], [6.32, 3.14, 23.77], [-3.32, 7.31, 13.29], [-1.18, 5.12, 13.3], [-0.37, 8.05, 13.24], [0.9, 2.94, 13.36], [1.75, 5.88, 13.25], [8.89, 2.22, 13.3], [3.83, 3.66, 13.31], [-4.15, 4.4, 13.27], [6.78, 4.39, 13.24], [-2.87, 5.61, 13.84], [-0.79, 3.41, 13.88], [0.06, 6.34, 13.88], [1.32, 1.23, 13.89], [2.15, 4.16, 13.89], [3.01, 7.09, 13.84], [4.25, 1.96, 13.89], [5.1, 4.88, 13.84], [7.22, 2.7, 13.88], [-2.91, 5.6, 15.76], [-0.81, 3.41, 15.79], [0.04, 6.34, 15.78], [1.3, 1.22, 15.79], [2.14, 4.15, 15.79], [2.99, 7.07, 15.76], [4.25, 1.95, 15.78], [5.09, 4.88, 15.76], [7.19, 2.69, 15.78], [-3.33, 7.3, 16.38], [-1.23, 5.12, 16.37], [-0.39, 8.04, 16.39], [0.88, 2.93, 16.38], [1.73, 5.86, 16.38], [2.56, 8.77, 16.38], [3.83, 3.66, 16.38], [4.67, 6.58, 16.36], [6.77, 4.39, 16.38], [-3.35, 7.3, 18.29], [-1.24, 5.11, 18.28], [-0.4, 8.03, 18.29], [0.86, 2.92, 18.29], [1.71, 5.84, 18.28], [2.54, 8.76, 18.28], [3.81, 3.65, 18.28], [4.66, 6.57, 18.27], [6.76, 4.38, 18.28], [-2.93, 5.59, 18.88], [-0.83, 3.4, 18.88], [0.02, 6.32, 18.89], [1.28, 1.21, 18.89], [2.12, 4.14, 18.89], [2.97, 7.06, 18.89], [4.23, 1.95, 18.89], [5.07, 4.87, 18.88], [7.18, 2.68, 18.89], [6.29, 4.58, 1.12], [-3.84, 4.58, 1.12], [-5.11, 6.77, 1.18], [-0.05, 2.41, 1.17], [-1.31, 4.6, 1.12], [-2.57, 6.77, 1.17], [2.49, 2.4, 1.21], [1.22, 4.61, 1.18], [-0.04, 6.78, 1.16], [5.03, 2.39, 1.19], [3.76, 4.59, 1.17], [2.48, 6.78, 1.16], [7.54, 2.39, 1.16], [-1.35, 1.65, 3.21], [-2.61, 3.84, 3.18], [-3.87, 6.02, 3.21], [1.18, 1.64, 3.23], [-0.09, 3.84, 3.21], [-1.34, 6.02, 3.21], [3.72, 1.64, 3.23], [2.45, 3.84, 3.23], [1.18, 6.03, 3.23], [6.24, 1.64, 3.23], [4.98, 3.84, 3.22], [3.71, 6.03, 3.21], [2.44, 8.21, 3.22], [-2.65, 5.27, 5.27], [2.4, 0.89, 5.28], [1.14, 3.08, 5.28], [-0.12, 5.27, 5.28], [-1.39, 7.46, 5.28], [3.68, 3.08, 5.28], [2.41, 5.27, 5.28], [1.14, 7.46, 5.28], [6.2, 3.09, 5.28], [4.94, 5.27, 5.27], [-5.18, 5.27, 5.28], [-0.13, 0.89, 5.28], [-1.39, 3.09, 5.27], [-1.43, 4.53, 7.33], [-2.7, 6.72, 7.33], [2.37, 2.33, 7.33], [1.1, 4.51, 7.33], [-0.17, 6.71, 7.34], [4.9, 2.34, 7.34], [3.64, 4.51, 7.33], [2.36, 6.69, 7.34], [7.43, 2.32, 7.34], [6.18, 4.52, 7.34], [-3.96, 4.52, 7.33], [-5.23, 6.7, 7.33], [-0.15, 2.33, 7.33], [-0.23, 3.75, 9.4], [-1.51, 6.0, 9.39], [3.62, 1.64, 9.41], [2.32, 3.78, 9.4], [1.0, 5.93, 9.41], [6.14, 1.58, 9.41], [4.91, 3.8, 9.41], [3.58, 5.92, 9.39], [2.34, 8.08, 9.4], [-1.41, 1.54, 9.41], [-2.72, 3.8, 9.4], [-4.0, 5.95, 9.39], [1.09, 1.55, 9.41], [0.99, 2.98, 11.42], [-1.44, 7.47, 11.45], [3.62, 3.25, 11.41], [2.19, 5.29, 11.4], [1.0, 7.36, 11.47], [-0.56, 5.12, 11.43], [-0.06, 0.61, 11.42], [6.13, 2.99, 11.46], [2.47, 0.8, 11.4], [-1.63, 2.9, 11.4], [-4.08, 4.46, 11.36]], "top_of_the_easiest_route_A": [[-2.94, 5.58, 20.79], [-0.85, 3.39, 20.79], [-0.0, 6.32, 20.79], [1.27, 1.2, 20.8], [2.1, 4.13, 20.8], [2.95, 7.04, 20.79], [4.22, 1.95, 20.8], [5.05, 4.87, 20.79], [7.16, 2.67, 20.79], [-3.35, 7.28, 21.42], [-1.26, 5.09, 21.43], [-0.41, 8.02, 21.44], [0.83, 2.9, 21.42], [1.68, 5.84, 21.44], [2.53, 8.74, 21.44], [3.79, 3.66, 21.42], [-4.21, 4.38, 21.43], [6.73, 4.37, 21.43], [5.06, 5.32, 23.73], [-5.07, 5.36, 23.77], [-0.0, 0.98, 23.82], [-1.25, 3.17, 23.73], [-2.55, 5.35, 23.73], [2.51, 0.97, 23.88], [1.28, 3.16, 23.88], [0.02, 5.35, 23.77], [-1.28, 7.52, 23.82], [3.79, 3.14, 23.88], [2.55, 5.34, 23.82], [1.26, 7.53, 23.75], [6.32, 3.14, 23.77], [-3.37, 7.27, 13.36], [-1.26, 5.07, 13.35], [-0.4, 7.99, 13.27], [0.83, 2.88, 13.26], [1.68, 5.84, 13.23], [8.83, 2.14, 13.23], [3.79, 3.63, 13.33], [-4.2, 4.36, 13.32], [6.76, 4.34, 13.27], [-2.94, 5.57, 13.9], [-0.85, 3.38, 13.9], [-0.0, 6.28, 13.87], [1.25, 1.18, 13.87], [2.1, 4.12, 13.86], [2.98, 7.02, 13.86], [4.22, 1.92, 13.88], [5.07, 4.85, 13.86], [7.16, 2.66, 13.88], [-2.95, 5.57, 15.81], [-0.84, 3.37, 15.79], [0.01, 6.3, 15.78], [1.25, 1.19, 15.78], [2.1, 4.12, 15.77], [2.95, 7.03, 15.77], [4.22, 1.92, 15.79], [5.06, 4.84, 15.78], [7.17, 2.65, 15.78], [-3.37, 7.28, 16.38], [-1.26, 5.09, 16.38], [-0.42, 8.0, 16.39], [0.84, 2.89, 16.39], [1.69, 5.82, 16.38], [2.53, 8.73, 16.39], [3.79, 3.63, 16.37], [4.64, 6.54, 16.38], [6.74, 4.35, 16.39], [-3.37, 7.29, 18.29], [-1.26, 5.09, 18.28], [-0.42, 8.01, 18.29], [0.84, 2.9, 18.29], [1.69, 5.82, 18.28], [2.53, 8.74, 18.29], [3.79, 3.64, 18.28], [4.63, 6.55, 18.28], [6.74, 4.36, 18.29], [-2.94, 5.58, 18.88], [-0.84, 3.39, 18.88], [0.0, 6.31, 18.89], [1.26, 1.2, 18.9], [2.11, 4.12, 18.89], [2.95, 7.04, 18.89], [4.22, 1.93, 18.89], [5.05, 4.85, 18.88], [7.16, 2.66, 18.89], [6.32, 4.62, 1.12], [-3.8, 4.62, 1.12], [-5.07, 6.8, 1.18], [-0.01, 2.44, 1.16], [-1.27, 4.63, 1.12], [-2.53, 6.8, 1.17], [2.52, 2.43, 1.2], [1.26, 4.64, 1.18], [0.0, 6.82, 1.16], [5.07, 2.43, 1.18], [3.8, 4.63, 1.16], [2.52, 6.82, 1.15], [7.58, 2.43, 1.16], [-1.28, 1.72, 3.2], [-2.54, 3.91, 3.18], [-3.79, 6.08, 3.21], [1.25, 1.71, 3.22], [-0.02, 3.9, 3.2], [-1.27, 6.08, 3.21], [3.79, 1.71, 3.22], [2.52, 3.91, 3.21], [1.25, 6.1, 3.21], [6.31, 1.71, 3.21], [5.05, 3.91, 3.2], [3.78, 6.1, 3.2], [2.52, 8.28, 3.22], [-2.54, 5.37, 5.29], [2.51, 1.0, 5.26], [1.25, 3.19, 5.26], [-0.02, 5.37, 5.27], [-1.29, 7.56, 5.26], [3.78, 3.18, 5.26], [2.51, 5.37, 5.25], [1.25, 7.56, 5.26], [6.3, 3.19, 5.26], [5.05, 5.38, 5.26], [-5.06, 5.37, 5.26], [-0.02, 1.0, 5.26], [-1.28, 3.19, 5.27], [-1.29, 4.67, 7.37], [-2.58, 6.86, 7.33], [2.51, 2.46, 7.32], [1.24, 4.66, 7.31], [-0.04, 6.86, 7.3], [5.03, 2.45, 7.32], [3.77, 4.64, 7.29], [2.51, 6.82, 7.29], [7.57, 2.47, 7.29], [6.33, 4.66, 7.32], [-3.81, 4.61, 7.36], [-5.07, 6.83, 7.3], [0.0, 2.49, 7.32], [0.01, 4.03, 9.43], [-1.33, 6.25, 9.38], [3.74, 1.81, 9.49], [2.48, 3.92, 9.36], [1.18, 6.18, 9.32], [6.34, 1.83, 9.37], [5.08, 3.95, 9.31], [3.71, 6.03, 9.42], [2.51, 8.24, 9.31], [-1.19, 1.75, 9.36], [-2.49, 3.9, 9.53], [-3.84, 6.01, 9.39], [1.27, 1.67, 9.36], [-0.49, 2.88, 11.44], [-1.47, 5.14, 11.44], [-1.08, 7.96, 11.42], [3.94, 3.77, 11.39], [1.92, 5.23, 11.37], [-5.88, 7.11, 11.37], [-5.88, -1.73, 11.44], [6.35, 3.83, 11.39], [1.82, 2.69, 11.45], [-4.0, 4.46, 11.42], [1.3, 7.56, 11.55]]}, "notes_on_the_results": {"doubts": ["For Zn as an interstitial, or on a site beside an interstitial Cu atom, at the interface: its highest hop along [-101] moves 9 atoms at once, by 11.6 Å in all, in a cell only 9.1 Å wide, so its barrier may depend on that width.", "For Zn as an interstitial, or on a site beside an interstitial Cu atom, at the interface: its highest hop along [1-21] moves 9 atoms at once, by 11.6 Å in all, in a cell only 9.1 Å wide, so its barrier may depend on that width."]}, "run_times": ["search for forms and paths on the learned potential PET-MAD, 28 runs (107 to 161 atoms): 3 to 2,328 s each on 8 vCPUs (AMD EPYC, Intel Xeon).", "search for forms and paths on the learned potential PET-MAD, 2 runs (159 to 161 atoms): 2,459 to 10,120 s each on 16 vCPUs (AMD EPYC, Intel Xeon).", "force constants on the learned potential PET-MAD, from which DFT's optimiser starts, 29 runs (159 to 161 atoms): 46 to 207 s each on 8 vCPUs (AMD EPYC, Intel Xeon).", "r²SCAN relaxations of forms, paths and saddles in our DFT code, 41 runs (159 to 161 atoms): 12 to 142 s each on one H100.", "r²SCAN single point, with a search for lower electronic states, in our DFT code, 27 runs (107 to 161 atoms): 36 to 69 s each on one H100.", "PBEsol stresses of the perfect crystal, for its lattice, in our DFT code (1 atoms): 4 s on 16 vCPUs (AMD EPYC).", "PBEsol single point, with a search for lower electronic states, in our DFT code, 13 runs (107 to 161 atoms): 22 to 45 s each on one H100.", "RPBE stresses of the perfect crystal, for its lattice, in our DFT code (1 atoms): 5 s on 16 vCPUs (AMD EPYC).", "RPBE single point, with a search for lower electronic states, in our DFT code, 13 runs (107 to 161 atoms): 24 to 45 s each on one H100.", "r²SCAN single point, with a search for lower electronic states, in our DFT code (160 atoms): 44 s on one H200.", "PBEsol single point, with a search for lower electronic states, in our DFT code (160 atoms): 29 s on one H200.", "RPBE single point, with a search for lower electronic states, in our DFT code (160 atoms): 29 s on one H200.", "r²SCAN relaxations of forms, paths and saddles in our DFT code, 11 runs (107 to 108 atoms): 97 to 584 s each on 8 vCPUs (AMD EPYC, AMD EPYC 9755).", "r²SCAN single point, with a search for lower electronic states, in our DFT code (108 atoms): 789 s on 16 vCPUs (AMD EPYC 9755)."]}